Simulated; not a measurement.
{"formula": "K3Ir2H9", "space_group": "P6_3/mmc", "property": "effective masses", "method": {"name": "r²SCAN without spin–orbit coupling or phonons, as the bare bands' conductivity masses, averaged over each edge's carriers at 300 K", "program": "The DFT code and BoltzTraP2 26.3.1"}, "notes": ["A carrier's mass is the harmonic mean over directions.", "The distance to the next band is the least at one k-point, among the states within 0.1 eV of the edge.", "A density-of-states mass gives the effective density of states at 300 K, and can lie under the conductivity mass where a band isn't parabolic.", "Spin–orbit coupling on its heavy atoms can change the masses markedly.", "Values are capped at 50 mₑ. A heavier mass is only rough, and the interpolation's noise can make it far too light.", "The remaining notes are on the crystal's structure and ground state.", "The gap in r²SCAN is typically 20 to 30% too narrow, by our tests.", "With spin–orbit coupling a gap in r²SCAN is usually too narrow, so it needn't be nearer the real one than the gap without."], "caution": "Some of these results are doubtful; see the notes after them.", "values": {"electron_mass_mₑ": 1.1, "electron_masses_by_direction_mₑ": {"in the ab plane": 1.6, "along c": 0.72}, "electron_density_of_states_mass_mₑ": 2.5, "effective_density_of_conduction_states_at_300_K_per_cm3": 1e+20, "conduction_bottom_at": "M", "distance_to_the_next_conduction_band_eV": 0.29, "hole_mass_mₑ": "over 50", "hole_masses_by_direction_mₑ": {"in the ab plane": "over 50", "along c": "over 50"}, "hole_density_of_states_mass_mₑ": 43, "effective_density_of_valence_states_at_300_K_per_cm3": 7e+21, "valence_top_at": "M", "distance_to_the_next_valence_band_eV": 0.0}, "structure": {"cell": {"a": 5.681, "c": 14.492}, "sites": [["K", "2b", 0, 0, 0.25], ["K", "4f", "1/3", "2/3", 0.084], ["Ir", "4f", "1/3", "2/3", 0.6632], ["H", "6h", 0.5281, 0.0562, 0.25], ["H", "12k", 0.2094, 0.4188, 0.5908]], "relaxed_in": "r²SCAN", "starting_structure": "a calculated one from the Alexandria database"}, "ground_state": {"method": "r²SCAN", "program": "dft", "energy_above_hull_meV_per_atom": 0, "magnetic_order": "none"}, "notes_on_the_results": {"notes": ["Holes, whose edge lies at M: 570 mₑ in the ab plane and 190 along c, with a harmonic mean of 340. Their density-of-states mass, with all bands and valleys, is 42.7 mₑ. At the edge's own wavevector, the next band lies 0.01 eV lower. Among the states within 0.1 eV of the edge, that vertical distance falls to zero.", "The interpolation failed our checks on a uniform k-mesh of 192 points, so these masses are from one of 400, with any finer points near the band edges."], "on_the_method": {"known_error": "We have no test on bands as narrow as its holes', whose masses depend strongly on the functional, and whose real carriers often hop as small polarons."}}, "run_times": {"this_property": ["r²SCAN single point with band energies, 12 runs (28 atoms, 32 k-points): from 4 s (bands at 20 k-points) to 56 s (bands at 528 k-points) on 16 vCPUs, summing to 4.4 min.", "BoltzTraP2, band interpolation and Boltzmann transport, 2 runs (28 atoms, 8 bands): 15 s (533 irreducible k-points) and 75 s (1,262 irreducible k-points) on 4 vCPUs (AMD EPYC).", "Together these used 76 vCPU-minutes."]}}